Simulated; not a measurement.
{"formula": "PtSnSe", "space_group": "Pca2_1", "property": "point defect", "of": {"defect": "Pt vacancy"}, "method": {"name": "r²SCAN supercell at one k-point, searched from several starting structures in PBEsol, corrected for its size, and set against HSE06's band edges", "program": "VASP 6.6.1, with our DFT code for the band edges and the permittivity, and pydefect 0.10.1 for the correction", "known_error": "This sort of defect wasn't checked systematically, but donors' levels deeper than 0.1 eV were 0.4 eV from measured ones on average, and anion vacancies' 0.6 eV; formation energies were 0.5 eV off for Schottky and Frenkel pairs, nearly all in halides, and a like calculation of neutral oxygen vacancies was 0.8 eV off."}, "notes": ["Charges from +2 to −4 were calculated, in a supercell of 48 atoms whose images lie 10.9 Å apart. There, at one mean-value k-point, away from Γ, VASP relaxed 21 defect structures with PBEsol, and then, with r²SCAN, the best at each charge that the defect held. A relaxation stops, often at its first step in the second functional, once it is predicted to gain under 4 meV more in the first or 8 meV in the second, and that gain is counted. One that runs out of steps may have up to 50 meV left. The size correction (after Kumagai and Oba) uses a static permittivity of 25 to 29 by axis."], "caution": "Some of these results are doubtful; see the notes after them.", "values": {"host_band_gap_eV": 0.64, "stable_charges": [0], "further_charges_may_be_stable": true, "transition_levels": [], "formation_energy_with_fermi_level_at_valence_band_top_eV": {"0": 2.1, "-1": 2.75, "-2": 3.58, "-3": 4.56}, "formation_energy_with_fermi_level_in_mid_gap_eV": 2.1, "growth_for_these_energies": {"favours_the_defect": "most", "chemical_potentials_from_elements_at_0_K_eV": {"Pt": -1.01}, "in_equilibrium_with": ["solid SnSe from the Materials Project"]}, "opposite_growth": {"chemical_potentials_from_elements_at_0_K_eV": {"Pt": -0.15}, "in_equilibrium_with": ["solid Pt₅Se₄ from the Materials Project", "solid Pt₃Sn from the Materials Project"], "adds_to_formation_energy_eV": 0.86}}, "structure": {"cell": {"a": 6.319, "b": 6.335, "c": 6.297}, "sites": [["Pt", "4a", 0.0009, 0.2457, 0], ["Sn", "4a", 0.1207, 0.6276, 0.1201], ["Se", "4a", 0.1223, 0.1286, 0.3783]], "relaxed_in": "r²SCAN", "starting_structure": "a calculated one from the Materials Cloud three-dimensional crystals database, as copied in the data set Massive Atomic Diversity"}, "ground_state": {"method": "r²SCAN", "program": "our DFT code", "energy_above_hull_meV_per_atom": 0, "magnetic_order": "none"}, "notes_on_the_results": {"notes": ["Aligned by the mean electrostatic potential, HSE06's valence-band top lies 0.18 eV below r²SCAN's, and its conduction-band bottom 0.03 eV above r²SCAN's, whose gap is 0.43 eV with the supercell's settings. These values leave out spin–orbit coupling, which hardly changes the ground state's gap. Unless it is said below, a deep level stays put while those edges move, so its depth changes by that edge's shift.", "No negative state was found to be stable in the gap (though the crossing (0/−1) lies only 0.01 eV inside the conduction band).", "At a charge of 0, its 3 nearest Se (at first 2.61 Å away) move by under 0.05 Å on average, and its 3 nearest Sn (at first 2.64 Å away) move about 0.05 Å outwards. At a charge of +2, its 3 nearest Se (at first 2.61 Å away) move about 0.05 Å inwards, and its 3 nearest Sn (at first 2.64 Å away) move about 0.4 Å outwards.", "The following capture's numbers are only for information, and aren't settled, since the energy of one of its two charges isn't. At a charge of +2 the defect can capture an electron from the conduction-band bottom, which frees 0.35 eV. The atoms then move, by 5.8 amu^½ Å in mass-weighted distance, and give 0.28 eV to phonons, so the emission peaks at 0.08 eV. By the forces that set off that motion, the phonons' mean energy is 11 meV, and so the Huang–Rhys factor is 26. That makes the band 0.13 eV wide at half its height in the cold, and 0.28 eV at 300 K. The two states' parabolas cross 0.01 eV up, which is the classical barrier to capture without light. Any error in HSE06's gap passes into these energies. This capture is at the level (+2/+1), 0.29 eV above the valence-band top and 0.35 eV below the conduction-band bottom. That isn't among the levels above, since the state at a charge of +1 misses being stable by 0.23 eV where it comes nearest. In that state, with one unpaired electron and 42% of the atoms' spin on two Sn, one Pt and two Se, its 3 nearest Se (at first 2.61 Å away) move by under 0.05 Å on average, and its 3 nearest Sn (at first 2.64 Å away) move about 0.15 Å outwards.", "The charge +1 misses being stable by 0.23 eV. But its hole is taken to move with the valence-band top from r²SCAN to HSE06, which adds 0.18 eV, while those at +2 aren't, in much the same structure. So it may be stable, and its energy and levels aren't settled. Two or more of the vacancy's holes can bond the anions around it in many ways, and the search began from few of those. In our tests on cations' vacancies a wider one lowered some states by over 1 eV, and changed the stable charges of 25 of 38, mostly by adding a positive one low in the gap. So at the charges that hold that many holes the energy may be too high, and a stable charge or a level may be missing or wrong. Whether a charge more positive than 0 is stable isn't known, since that turns on an energy that this method can't give.", "These numbers aren't settled, and are only for information. With the Fermi level at the valence-band top, the formation energy came out at 1.98 eV at a charge of +2 and 2.27 eV at +1. Counted from the valence-band top, the runs put the level (+2/0) at 0.06 eV.", "With the Fermi level at the valence-band top, the formation energy is 5.68 eV at a charge of −4. By these runs that charge is never stable, and in a larger cell the defect may not keep it.", "At a charge of −1, −2 and −3, where it isn't stable, the last carriers may be the band's own, which only so small a cell holds near the defect.", "The remaining notes are on the crystal's structure and ground state.", "In r²SCAN, a gap as narrow as this crystal's is often half the real one, or less."]}, "run_times": {"this_property": ["Our DFT code, r²SCAN single point (12 atoms, 36 k-points): 12 s on 4 vCPUs (AMD EPYC).", "Our DFT code, HSE06 single point with band energies, 2 runs (12 atoms, 54 k-points): 1.8 min (bands at 1 k-point) and 2.9 min (bands at 6 k-points) on 16 vCPUs (AMD EPYC).", "Our DFT code, HSE06 single point (12 atoms, 54 k-points): 75 s on 16 vCPUs (AMD EPYC).", "Our DFT code, r²SCAN single point with band energies (12 atoms, 5×5×5 k-mesh, bands at 4 k-points): 19 s on 4 vCPUs (AMD EPYC).", "Our DFT code, r²SCAN DFPT Γ-point phonons, permittivity and Born charges with their ground state (12 atoms, 150 k-points, 576-point k-mesh for the density and further k-points of its own for the field's response): 5.6 min on 16 vCPUs (AMD EPYC).", "pydefect, finite-size charge corrections, 26 runs: 2 s each on 4 vCPUs (Intel Xeon), summing to 52 s.", "Its runs, timed or not, include those on the perfect crystal, and any on an element, but not those behind its hull of competing phases."]}}